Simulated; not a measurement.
{"material": "amorphous Hf₂Si₂O₅N₂", "defect": "Zn in place of Si", "method": "These results are calculated by density functional theory, in the hybrid HSE06 unless a key names another functional. The film is modelled by 6 periodic cells, with no surface, which were chosen from 12 for a low energy, a wide gap and few dangling bonds. First the learned potential PET-MAD-S 1.6 quenched them from the melt at about 70 K/ps, with springs to keep hot anions from pairing. r²SCAN then aged each by keeping whichever of over 100 local disturbances lowered it, and r²SCAN+rVV10 relaxed it to zero stress. Plain r²SCAN then relaxed its atoms once more. Each site is a random Si atom of a cell. The film only relaxes about the defect, and isn't melted or annealed with it, so an impurity that was there during growth may be bonded otherwise. Our plane-wave PAW DFT code relaxed each charge at fixed volume and spin, first in r²SCAN (500 eV) from distorted starts and from the neighbouring charges' structures, and then in HSE06 (450 eV) from the best of those, at Γ. Spin–orbit coupling and zero-point motion are left out. Charged cells have Kumagai and Oba's correction, and vertical levels that of Gake et al., both in our own code, with the film's dielectric constants from perturbation theory in r²SCAN, at Γ in one to three of its cells.", "known_error": "In our tests, mostly on vacancies, H and main-group guests in oxides and nitrides, a site's thermodynamic level in HSE06 moved by 0.05 eV in VASP at the same structures (root mean square), by 0.2 in a cell four times as large, and by 0.2 with 60% more starts, which moved a mean of six sites by 0.1. Most hardly moved, and a few by 1 eV or more. Those starts moved HSE06's vertical levels by 0.4 eV, and formation energies in both HSE06 and r²SCAN by 0.2, apart from two sites in Si₃N₄. Where we compared them, HSE06's gaps of such cells lay from about 1.5 eV under measured ones (SiO₂ and AlN) to about 1 over (Nb₂O₅), so whether a level near an edge is in a real film's gap isn't settled.", "check_against_measurements": "We found no measured level of an identified defect in an amorphous nitride. In HSE06, eleven vertical levels in amorphous oxides were 0.9 eV from measured absorption, photoemission and detrapping energies (root mean square), which misses our bar of 0.6, though an absorption also has the attraction that these leave out. The error in a change was 1.2 eV, against 2.1 for predicting none. HSE06's thermodynamic levels in two silicate glasses failed against redox potentials in melts: under 80% of pairs were in order, and changes were worse than predicting none. A melt compensates each charge and these cells don't, and the errors follow the defect's charge, by about 1 eV for each unit.", "definitions": "A level is the Fermi level at which two relaxed charges are equal in energy, whatever barrier lies between them. A vertical level keeps the atoms of its first charge, and has no attraction between electron and hole. Each method's edges are its own highest filled and lowest empty levels of the same cell with nothing added. They can be tail states, and they and the film's own traps can lie on the miscoordinated atoms that a fast quench leaves. U is the level at which a charge gains an electron less that at which it loses one. It is given only at sites where every carrier is on or beside the defect, and the spin on the Zn changes in both steps with no bond between anions made or broken, so its mean needn't be the difference of the mean levels. A carrier counts as spread if under about half of it lies in a sphere of 15 atoms' volume. So small a cell can't hold a shallow, hydrogen-like state. A state with no unpaired electron is spin-restricted. Each method has its own state of each charge, which is the lowest that it found, except that one with a spread carrier has to be 0.7 eV lower to count, and one with a carrier trapped elsewhere 0.5 eV. Charges that weren't tried can be lower, as the film itself can trap further carriers. A bond is any contact within 0.45 Å of the covalent radii's sum that no third atom bridges at over 80°. Formation energies have the Fermi level at the method's own valence edge, and exchange atoms with hcp Zn and Si. They leave out what the glass itself gained, where undoing the defect shows a gain. If the Zn held all the change, its formal valence would be the charge plus 4. An atom's spin or share is that in its Voronoi cell.", "charges_tried": ["0", "−1", "−2"], "site": "5 of 6", "place_angstrom": [0.84, 4.42, 0.93], "bonds_of_the_Si_that_was_there_in_r2scan": "O at 1.64, O at 1.64, N at 1.67, N at 1.68 Å", "the_host_cells_atoms_by_number_of_bonds_in_r2scan": {"Hf": {"4": 2, "5": 2, "6": 10, "7": 6}, "N": {"3": 11, "4": 8, "5": 1}, "O": {"2": 23, "3": 24, "4": 3}, "Si": {"4": 20}}, "structure_before_relaxing_made_from_the_r2scan_host": {"lattice_angstrom": [[10.618, -0.481, -0.106], [-0.513, 11.614, -0.284], [-0.089, -0.256, 11.61]], "positions_angstrom": {"Hf1": [6.09, 10.87, 4.7], "Hf2": [5.88, 0.7, 11.68], "Hf3": [9.76, 3.67, 6.21], "Hf4": [1.76, 4.45, 9.17], "Hf5": [2.47, 8.96, 8.69], "Hf6": [9.91, 1.91, 2.24], "Hf7": [1.46, 0.13, 4.27], "Hf8": [2.86, 9.08, 4.97], "Hf9": [1.27, 7.53, 0.09], "Hf10": [4.61, 1.4, 3.72], "Hf11": [6.99, 8.47, 8.68], "Hf12": [1.08, 6.0, 3.4], "Hf13": [9.9, 6.25, 8.95], "Hf14": [1.81, 0.58, 9.73], "Hf15": [5.32, -0.4, 8.41], "Hf16": [8.43, -0.03, 9.3], "Hf17": [5.89, 6.72, 4.88], "Hf18": [1.42, 6.44, 6.51], "Hf19": [10.07, 9.62, 10.82], "Hf20": [10.38, 9.17, 7.0], "N21": [6.14, 7.63, 6.65], "N22": [10.36, 0.13, 10.39], "N23": [6.43, 0.44, 9.86], "N24": [4.68, 5.22, 5.79], "N25": [2.71, 1.22, 2.49], "N26": [1.7, 9.86, 3.48], "N27": [3.56, 3.17, 3.98], "N28": [1.33, 4.07, 2.5], "N29": [8.08, 9.82, 10.1], "N30": [0.23, 5.09, 7.69], "N31": [3.77, 3.9, 9.77], "N32": [4.62, 10.05, 6.0], "N33": [8.84, 2.13, 9.4], "N34": [4.44, 7.88, 3.98], "N35": [3.41, 7.6, 6.94], "N36": [6.13, 10.68, 0.53], "N37": [3.26, 1.52, 11.28], "N38": [-0.24, 3.24, 0.46], "N39": [10.15, 5.33, 4.83], "N40": [0.63, 1.97, 3.83], "O41": [10.26, 7.29, 3.1], "O42": [2.8, 5.41, 7.72], "O43": [8.35, 2.83, 2.98], "O44": [2.47, 7.1, 2.05], "O45": [5.02, 6.34, 1.87], "O46": [7.47, 2.22, 0.49], "O47": [5.77, 5.27, 11.04], "O48": [8.82, 7.84, 8.15], "O49": [6.4, 3.51, 9.19], "O50": [4.63, 1.17, 7.47], "O51": [4.69, 9.06, 8.51], "O52": [9.15, 0.14, 1.98], "O53": [9.87, 9.94, 2.9], "O54": [4.3, 8.8, 1.39], "O55": [5.83, 2.0, 2.27], "O56": [2.04, 4.97, 5.07], "O57": [7.78, 6.66, 4.2], "O58": [4.47, 3.91, 0.88], "O59": [8.12, 3.71, 7.21], "O60": [2.02, 1.0, 7.81], "O61": [5.23, 5.86, 8.55], "O62": [1.74, 7.43, 4.76], "O63": [2.45, 8.1, 10.43], "O64": [8.56, 4.93, 9.47], "O65": [5.99, 1.1, 5.02], "O66": [6.79, 4.5, 1.77], "O67": [2.13, 4.4, -0.09], "O68": [7.2, 9.95, 3.24], "O69": [10.13, 1.73, 6.39], "O70": [0.36, 5.96, 1.21], "O71": [8.37, 9.26, 0.91], "O72": [1.72, 9.71, 6.63], "O73": [3.01, 10.9, 9.09], "O74": [3.08, 0.7, 5.34], "O75": [7.27, -1.31, 8.09], "O76": [9.26, 10.97, 7.5], "O77": [0.87, 5.91, 10.16], "O78": [10.39, 10.8, 5.43], "O79": [0.55, 10.12, 9.12], "O80": [3.05, 3.07, 6.58], "O81": [-0.44, 8.03, 10.62], "O82": [4.67, 10.92, 3.02], "O83": [0.99, 2.65, 9.65], "O84": [9.69, 7.99, 5.55], "O85": [0.76, 7.8, 7.92], "O86": [1.76, -0.21, 0.22], "O87": [0.51, 9.14, 1.12], "O88": [6.41, 8.04, 10.59], "O89": [8.33, -0.1, 5.69], "O90": [3.76, 11.34, 0.65], "Si91": [7.13, 2.93, 1.91], "Si92": [9.35, 6.81, 4.5], "Si93": [3.2, 1.47, 6.83], "Si94": [5.55, 5.13, 0.95], "Si95": [10.17, 1.83, 10.39], "Si96": [4.04, 7.54, 2.38], "Si97": [8.38, 10.25, 2.23], "Si98": [0.35, 9.21, 2.73], "Si99": [4.81, 8.63, 6.88], "Si100": [9.75, 0.18, 6.35], "Si101": [8.0, 3.52, 8.86], "Si102": [7.07, 9.29, 11.37], "Si103": [4.27, 6.06, 7.24], "Si104": [4.78, 10.32, 1.49], "Si105": [3.4, 3.22, 11.27], "Si106": [2.08, 2.71, 3.21], "Si107": [3.43, 4.12, 5.36], "Si108": [5.3, 4.61, 9.61], "Si109": [2.92, 0.67, 0.92], "Zn110": [0.84, 4.42, 0.93]}}, "gap_in_hse06_ev": 4.62, "gap_in_r2scan_ev": 3.65, "levels": [{"charges": "0/−1", "above_valence_edge_in_hse06_ev": 1.34, "below_conduction_edge_in_hse06_ev": 3.28, "above_valence_edge_in_r2scan_ev": 0.56, "notes_on_hse06": ["Here the spin changes on the atoms beside the Zn, and hardly on the Zn itself."]}, {"charges": "−1/−2", "above_valence_edge_in_hse06_ev": 1.49, "below_conduction_edge_in_hse06_ev": 3.13, "above_valence_edge_in_r2scan_ev": 1.0, "notes_on_hse06": ["Here the spin changes on the atoms beside the Zn, and hardly on the Zn itself."]}], "vertical_levels": [{"from_charge": "−1", "to_charge": "−2", "above_valence_edge_in_hse06_ev": 2.47, "below_conduction_edge_in_hse06_ev": 2.15}, {"from_charge": "−2", "to_charge": "−1", "above_valence_edge_in_hse06_ev": 0.66, "below_conduction_edge_in_hse06_ev": 3.96}], "states_in_hse06": [{"charge": "0", "unpaired_electrons": 0, "carriers": "on or beside the defect", "lowest_of_the_charges_tried_at_fermi_levels": "below 1.34 eV", "formation_energy_in_r2scan_ev": 6.5, "bonds_of_the_added_Zn": "N at 1.84, O at 1.85, O at 1.96, O at 2.28 Å", "new_bonds_between_anions": ["N28–N40 at 1.65 Å"], "other_minima": [{"uncorrected_energy_over_this_in_hse06_ev": 0.36, "unpaired_electrons": 2}], "unpaired_electrons_tried_in_either_method": [0, 2], "starts": {"HSE06": 4, "r²SCAN": 17}, "largest_force_ev_per_angstrom": 0.026, "relaxed_positions_of_atoms_that_moved_over_0.15_angstrom": {"Hf2": [5.75, 0.71, 11.56], "Hf6": [9.92, 2.03, 2.11], "Hf7": [1.45, 0.23, 4.14], "N22": [10.37, 0.04, 10.2], "N27": [3.75, 3.26, 3.9], "N28": [0.98, 3.78, 2.82], "N33": [8.82, 2.06, 9.22], "N38": [-0.49, 3.01, 0.32], "N40": [0.75, 2.54, 3.9], "O43": [8.3, 2.84, 2.79], "O46": [7.18, 2.38, 0.3], "O70": [0.32, 6.19, 1.49], "O77": [0.75, 5.83, 10.33], "O78": [10.46, 10.91, 5.33], "Si91": [7.04, 2.95, 1.8], "Si95": [10.14, 1.73, 10.25], "Si106": [2.34, 2.8, 3.14], "Zn110": [0.28, 4.68, 0.43]}}, {"charge": "−1", "unpaired_electrons": 1, "carriers": "on or beside the defect", "lowest_of_the_charges_tried_at_fermi_levels": "above 1.34 eV and below 1.49 eV", "formation_energy_in_r2scan_ev": 7.06, "correction_included_in_hse06_ev": 0.12, "bonds_of_the_added_Zn": "O at 1.88, N at 1.89, O at 1.90, N at 2.00 Å", "atoms_with_most_spin": [{"atom": "N38", "spin": 0.75, "from_the_added_atom_angstrom": 1.9, "bonds": "Si at 1.72, Zn at 1.89, Hf at 2.15 Å"}], "unpaired_electrons_tried_in_either_method": [1], "starts": {"HSE06": 3, "r²SCAN": 10}, "largest_force_ev_per_angstrom": 0.03, "relaxed_positions_of_atoms_that_moved_over_0.15_angstrom": {"N28": [1.13, 4.04, 2.56], "N38": [-0.45, 3.06, 0.35], "O41": [10.2, 7.41, 3.2], "O67": [2.17, 4.36, -0.24], "O70": [0.19, 6.33, 1.41], "Si95": [10.19, 1.74, 10.24], "Zn110": [0.57, 4.61, 0.73]}}, {"charge": "−2", "unpaired_electrons": 0, "lowest_of_the_charges_tried_at_fermi_levels": "above 1.49 eV", "formation_energy_in_r2scan_ev": 8.06, "correction_included_in_hse06_ev": 0.51, "bonds_of_the_added_Zn": "N at 1.88, O at 1.91, O at 1.93, N at 2.00 Å", "unpaired_electrons_tried_in_either_method": [0], "starts": {"HSE06": 2, "r²SCAN": 7}, "largest_force_ev_per_angstrom": 0.027, "relaxed_positions_of_atoms_that_moved_over_0.15_angstrom": {"N22": [10.38, 0.05, 10.25], "N28": [1.22, 4.09, 2.62], "N38": [-0.39, 2.97, 0.44], "O41": [10.18, 7.42, 3.19], "O46": [7.25, 2.38, 0.36], "O52": [9.1, 0.25, 2.06], "O67": [2.22, 4.44, -0.24], "O70": [0.2, 6.3, 1.4], "Zn110": [0.61, 4.52, 0.77]}}]}